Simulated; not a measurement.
{"formula": "La4As2P", "space_group": "Cmcm", "property": "relaxed structure and formation energy", "method": {"name": "r²SCAN+rVV10", "program": "dft", "known_error": "On compounds with a large volume per atom in our tests, it missed measured formation enthalpies by 0.06 eV per atom and volumes by 1.7% on average. Its competing phases and elements may have used any of our builds. Put on one zero, their energies agreed within 0.13 meV per atom in nine of ten, but about one magnetic run in fifty ended in another state."}, "notes": ["A learned potential took the relaxation's first steps, and DFT finished it. No distortion of lower symmetry was looked for, except any that an order of spins or orbitals brings, so the crystal may be unstable against one.", "The hull is built from a list of measured and predicted phases of these elements, in the same method. Most of those were relaxed by a learned potential and then loosely by DFT, which in a few left the potential's cell as it was.", "The states at the Fermi level are averaged over about 0.1 eV.", "A label such as La1 counts that element's sites, in the structure's order.", "The formation energy is relative to double hcp La, grey As and black P (measured enthalpies usually start from red P or else from white P, which lies higher).", "Our list of phases has no other structure of this formula, so none was compared."], "caution": "Some of these results are doubtful; see the notes after them.", "values": {"formation_energy_eV_per_atom": -1.484, "energy_above_hull_meV_per_atom": 89, "cohesive_energy_eV_per_atom": 5.28, "band_gap_eV": 0.0, "states_at_fermi_level_per_eV_per_atom": 0.51, "unenhanced_sommerfeld_coefficient_mJ_per_K2_per_mol_of_atoms": 1.21, "density_g_per_cm3": 5.84, "volume_Å3_per_atom": 29.91, "magnetic_order": "antiferromagnetic", "kind_of_order_is_decided_in_this_method": true, "net_moment_μB_per_formula_unit": 0.0, "dimensions_of_bonding": 3, "is_polar": false, "nearest_neighbours_Å": {"La–As": 2.92, "La–P": 2.96}, "neighbours": {"La1": "4 As at 3.03 Å and 2 P at 3.78 Å [LaAs₄P₂ octahedron, uneven bonds]", "La2": "2 As at 2.95 Å and 2 P at 2.96 Å [LaAs₂P₂ tetrahedron, angles 91 to 125°]", "La3": "3 As (1 at 2.92 and 2 at 3.02 Å), 2 P at 3.20 Å and 1 La at 3.38 Å", "As": "6 La at 2.92 to 3.03 Å", "P": "8 La (2 at 2.96, 4 at 3.20 and 2 at 3.78 Å)"}, "lowest_mixture_of_other_formulas": [{"formula": "LaAs", "space_group": "Fm-3m", "share_of_atoms": 0.514, "formation_energy_eV_per_atom": -1.834, "structure_is_from": "the Materials Project"}, {"formula": "La7AsP5", "space_group": "Cmcm", "share_of_atoms": 0.371, "formation_energy_eV_per_atom": -1.694, "structure_is_from": "Alexandria"}, {"formula": "La", "share_of_atoms": 0.114}], "energy_above_that_mixture_meV_per_atom": 89}, "structure": {"cell": {"a": 4.237, "b": 14.143, "c": 13.974}, "sites": [["La", "4a", 0, 0, 0], ["La", "4c", 0, 0.4562, 0.25], ["La", "8f", 0, 0.2774, 0.6292], ["As", "8f", 0, 0.36, 0.0623], ["P", "4c", 0, 0.1022, 0.25]], "relaxed_in": "r²SCAN+rVV10", "before_relaxation": {"source": "a calculated one from the Alexandria database", "space_group": "Cmcm", "cell": {"a": 4.242, "b": 14.202, "c": 13.98}, "sites": [["La", "4a", 0, 0, 0], ["La", "4c", 0, 0.458, 0.25], ["La", "8f", 0, 0.2786, 0.629], ["As", "8f", 0, 0.3597, 0.0633], ["P", "4c", 0, 0.1018, 0.25]]}}, "notes_on_the_results": {"notes": ["Through its 4 As and 2 P, La1 shares edges with 12 La, and corners with 10 La (La–As/P–La 134 to 179°). Through its 2 As and 2 P, La2 shares edges with 6 La, and corners with 12 La (La–P/As–La 91 to 176°). Through its 3 As and 2 P, La3 shares edges with 9 La, and corners with 11 La (La–As/P–La 91 to 179°).", "Only some starts reach its moments, and DFT often gives such a metal moments that the real one lacks, so this one's may not be real."]}, "run_times": {"relaxation_and_ground_state": ["The learned potential PET-MAD, first guess at the structure, which DFT may not use (14 atoms): 12 s on 4 vCPUs (AMD EPYC).", "r²SCAN+rVV10 single point, 2 runs (14 atoms): 20 s (80 k-points, light settings) and 36 s (24 k-points, spin-polarised) on 4 vCPUs (Intel Xeon).", "r²SCAN+rVV10 single point, 12 runs: from 14 s (14 atoms, 80 k-points, spin-polarised, light settings) to 62 s (14 atoms, 240 k-points, spin-polarised) on 16 vCPUs, summing to 6.4 min.", "r²SCAN+rVV10 relaxation, 2 runs (14 atoms, 96 k-points, 6 steps): 19 s and 50 s (spin-polarised) on 16 vCPUs (AMD EPYC).", "r²SCAN+rVV10 single point with band energies (14 atoms, 240 k-points, bands at 130 k-points, spin-polarised): 1.7 min on 16 vCPUs (AMD EPYC).", "Together these used 2.5 vCPU-hours."]}}